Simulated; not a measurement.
{"step": "CH3C(CH2)(CH3)N* → CH3C(CH2)CH3* + N*", "face": "TaSi₂(10-12)", "about": "Part of a network of reactions for the thermal atomic layer deposition of TaSi2 on itself. The slab was cut from the crystal at rev-vdW-DF2's lattice (a = 4.800, c = 6.586 Å), and is 7.6 Å thick, with its lowest 52% of atoms held and Si outermost. In rev-vdW-DF2 it had the lowest surface energy of 24 endings of 6 low-index faces that aren't polar, each in its smallest cell, at chemical potentials midway between those of the film's equilibria with its two neighbouring solids. In rev-vdW-DF2's tests of this slab with Cl, CO and an adatom, a finer k-mesh than the energies' moved an energy of adsorption by up to 0.009 eV (0.6%), a wider cell (where the site was the same) by 0.01 eV (0.7%), and more held layers by 0.06 eV (3.8%), where the percentages are of those energies' mean size.", "method": "Plane-wave PAW DFT in our DFT code. rev-vdW-DF2 made the structures and vibrations, from starts that learned potentials proposed, and r²SCAN+rVV10, optB88-vdW and RPBE are single points on those structures. optB88-vdW is close kin to rev-vdW-DF2, so their agreement shows little, and RPBE has no dispersion, so it binds large fragments too weakly. A star marks what is adsorbed. Each fragment is alone in its cell on a clean face, where a film that grows is crowded and rough. Energies are electronic, with no zero-point energy unless they say so. The slab is Ta27Si60, with its lowest 45 atoms held, in a cell of 1.53 nm² by 25 Å, with a dipole correction. Its k-mesh is 2×2 shifted for structures and 3×3 shifted for energies, which are extrapolated from a Gaussian smearing of 0.2 eV. Each energy had a search for lower electronic states. rev-vdW-DF2's also tested for a magnet, and the other methods have spin only where it found one. Wavenumbers are with the slab held still, so by the reduced mass the stretch of a bond to one of its atoms is too low, by up to about half where that atom is much the lighter. Reactants and products are each at their lowest found, and apart, from runs that aren't among those timed here. Atoms count as bonded within 1.22 times the sum of their covalent radii plus 0.1 Å, and hollows of different stacking aren't told apart.", "search": "The learned potential PET-MAD began 18 scans and 40 guesses with the bonds half made, and refined the lowest, which it also tried at 24 other places. Another learned potential climbed from 32 copies of the lowest tops. A second search began from a low pose of CH3C(CH2)(CH3)N* that DFT had relaxed, and DFT also tried pulling that apart. DFT tried 1 of the lowest paths, and a lower one may exist. Moves between sites and conformers are taken to be faster than the step. One calculator jumped between all these structures, which is the likely cause of any warning on its trajectory's energy.", "known_errors": ["Against 15 barriers of small molecules on Ru, Rh, Ir and NiAl, derived from measurements (three are those of functionals that match molecular beams, one of them RPBE), the mean absolute error was 0.41 eV (46% of the mean size) in rev-vdW-DF2, 0.50 (55%) in r²SCAN+rVV10, 0.35 (39%) in optB88-vdW and 0.16 (18%) in RPBE. On average rev-vdW-DF2 put the 7 from the gas 0.56 eV (77%) too low, the 5 splittings on the surface 0.29 eV (31%) too low and the 3 recombinations 0.28 eV (22%) too high. In rev-vdW-DF2, 29 differences between them of over 0.2 eV (0.87 on average) were 58% off, and 86% had the right sign. So rev-vdW-DF2 missed our pass mark (0.2 eV and 25%, with differences under 50% off and 85% right in sign). RPBE met it. Trends between faces are barely tested. No measured case had a halogen, a precursor or a large ligand, or was on Mo or a silicide.", "A random 162 steps were searched again on PET-MAD alone, about three times as hard and from another seed. In rev-vdW-DF2 its top was over 0.1 eV lower (about 14% of a typical barrier) in 24, and that much higher in 11. Only 10 of the lower ones were converged saddles that lead to the products, and those were at most 0.5 eV lower.", "As a test of the program alone, VASP made r²SCAN+rVV10 single points on the same structures for 1099 steps of smaller fragments without spin. Its barriers differed from our DFT code's by a mean 0.004 eV (0.6% of their mean size), and by at most 0.03."], "outcome": "The top is a saddle that was converged on DFT's forces, with a negative curvature along its mode. DFT relaxations from its two sides gave the structures before and after it. Those could stop at 0.05 eV/Å, so either may be a shelf and no true minimum.", "top_above_the_reactants_eV": {"rev-vdW-DF2": 0.8, "r²SCAN+rVV10": 0.92, "optB88-vdW": 0.73, "RPBE": 0.68, "range": "0.24 eV, 31% of their mean size (0.19 eV without RPBE)"}, "reaction_energy_eV": {"rev-vdW-DF2": 0.27, "r²SCAN+rVV10": 0.29, "optB88-vdW": 0.23, "RPBE": 0.25, "range": "0.06 eV, 23% of their mean size (0.06 eV without RPBE)", "signs": "agree"}, "rates": {"about": "By transition-state theory, at kT/h over the highest in free energy of the top and the two sides, with no tunnelling, diffusion or count of equivalent paths. Where two fragments meet, a constant is per site, and is to be multiplied by both coverages. The adsorbate's atoms vibrate harmonically on a rigid slab, with imaginary modes and those under 50 cm⁻¹ raised to that, which understates the entropy of what is loosely bound.", "°C": [200, 300, 400], "forward": {"rev-vdW-DF2_zero_point_change_to_the_top_eV": -0.09, "rev-vdW-DF2_prefactor_over_the_top_at_300_°C_per_s": "4.3e+13", "log10_rate_constant_per_s": {"rev-vdW-DF2": [6.0, 7.4, 8.4], "r²SCAN+rVV10": [4.7, 6.3, 7.5], "optB88-vdW": [6.8, 8.1, 9.0], "RPBE": [7.3, 8.5, 9.3], "range": [2.6, 2.2, 1.8], "range_without_RPBE": [2.1, 1.8, 1.5]}}, "backward": {"rev-vdW-DF2_zero_point_change_to_the_top_eV": 0.0, "rev-vdW-DF2_prefactor_over_the_top_at_300_°C_per_s": "1.9e+13", "log10_rate_constant_per_s": {"rev-vdW-DF2": [7.6, 8.7, 9.4], "r²SCAN+rVV10": [6.5, 7.8, 8.6], "optB88-vdW": [8.0, 9.0, 9.7], "RPBE": [8.7, 9.5, 10.1], "range": [2.2, 1.7, 1.5], "range_without_RPBE": [1.5, 1.2, 1.1]}}}, "in_rev-vdW-DF2": {"apart": {"CH3C(CH2)(CH3)N*": "C to 1 Si; N to 2 Si and 1 Ta", "CH3C(CH2)CH3*": "C to 1 Si (×2)", "N*": "N to 1 Si and 2 Ta"}, "along_the_path": {"before": {"eV_against_the_top_on_the_structures_mesh": -0.49, "parting_C4–N13_Å": 1.56, "bonded": "C to 1 Si; N to 1 Si and 2 Ta"}, "top": {"eV_against_the_top_on_the_structures_mesh": 0.0, "parting_C4–N13_Å": 2.21, "bonded": "C to 1 Si; N to 1 Si and 2 Ta"}, "after": {"eV_against_the_top_on_the_structures_mesh": -0.25, "parting_C4–N13_Å": 2.98, "bonded": "N to 1 Si and 2 Ta"}}, "at_the_top": {"bonds_to_the_slab_Å": {"C1–Si(s)": [1.99], "N13–Si(s)": [1.79], "N13–Ta(s)": [2.03, 2.17]}, "own_bonds_Å": {"C1–C4": 1.46, "C4–C5": 1.49, "C4–C9": 1.48}, "bader_charge_e": -1.85, "bader_charges_e": {"C1": -0.51, "C4": 0.06, "C5": 0.02, "C9": 0.03, "N13": -1.63}, "work_function_eV": {"clean": 4.94, "with_it": 4.34}, "d_band_centre_of_the_bonded_atoms_when_clean_eV": 0.59, "largest_move_of_a_slab_atom_Å": 0.83, "wavenumbers_cm-1": "264i 80 106 122 188 198 218 244 365 397 405 416 519 663 744 799 880 952 960 983 1012 1034 1265 1282 1342 1350 1397 1404 1407 1427 1438 2891 2902 2945 2963 2980 3003 3008 3048", "structure_Å": "C1 0.00 0.00 1.96; H2 0.06 -0.97 2.47; H3 -0.94 0.52 2.18; C4 1.20 0.82 2.07; C5 2.47 0.14 2.47; H6 2.45 0.01 3.57; H7 3.35 0.75 2.22; H8 2.58 -0.86 2.02; C9 1.12 2.27 2.33; H10 0.18 2.72 1.96; H11 1.15 2.43 3.43; H12 1.98 2.82 1.89; N13 1.51 0.86 -0.12; Si(s) 0.20 -0.36 0.01; Ta(s) 0.33 2.01 -1.53; Ta(s) 3.24 0.92 -1.17"}}, "notes_on_the_results": {"doubts": ["N* moves an atom of the slab by 0.77 Å, so it doesn't simply lie on the face as that was cut.", "The top moves an atom of the slab by 0.83 Å, so it doesn't simply lie on the face as that was cut."]}, "run_times": ["a search for a fragment's poses with the learned potential PET-MAD (100 atoms): 552 s on 16 vCPUs (AMD EPYC).", "a search for a step's saddles with the learned potential PET-MAD, 2 runs (100 atoms): 882 to 1,282 s each on 16 vCPUs (AMD EPYC).", "rev-vdW-DF2 search for a saddle and its ends in our DFT code, with the learned potential PET-MAD choosing the steps, 3 runs (100 atoms): 992 to 1,541 s each on 16 vCPUs (AMD EPYC, Intel Xeon).", "rev-vdW-DF2 relaxation of a slab in our DFT code (87 atoms): 36 s on 16 vCPUs (AMD EPYC).", "rev-vdW-DF2 single point on a slab in our DFT code, with a search for lower electronic states, 3 runs (87 to 100 atoms): 24 to 368 s each on 16 vCPUs (AMD EPYC).", "r²SCAN+rVV10 single point on a slab in our DFT code, with a search for lower electronic states, 2 runs (87 to 100 atoms): 135 to 224 s each on 16 vCPUs (AMD EPYC).", "optB88-vdW single point on a slab in our DFT code, with a search for lower electronic states, 2 runs (87 to 100 atoms): 43 to 75 s each on 16 vCPUs (AMD EPYC).", "RPBE single point on a slab in our DFT code, with a search for lower electronic states, 2 runs (87 to 100 atoms): 48 to 78 s each on 16 vCPUs (AMD EPYC, Intel Xeon).", "searches for saddles and their ends with a learned potential, and not DFT (100 atoms): 24 s on one shared H100.", "rev-vdW-DF2 force constants of an adsorbate by finite differences in our DFT code, 3 runs (100 atoms): 522 to 814 s each on 16 vCPUs (AMD EPYC, Intel Xeon)."]}